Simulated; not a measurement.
{"formula": "La3Ir2Pd2Ge4", "space_group": "Immm", "property": "electric field gradients and quadrupole couplings", "method": {"name": "r²SCAN", "program": "our DFT code", "known_error": "These runs use's own PAW data, which differ from the ground state's."}, "notes": ["The gradients are for atoms at rest. Vzz is the tensor's principal value of largest size. A coupling is the size of eQVzz/h, for the isotope's tabulated quadrupole moment Q (Stone, IAEA, INDC(NDS)-0833, 2021). A site's number counts its element's sites in the structure's order.", "Spin–orbit coupling is left out, which can move the gradients at and beside Ir. In our tests it moved some heavy elements' by next to nothing, and Bi's in Bi₂Se₃ by over half."], "caution": "Some of these results are doubtful; see the notes after them.", "values": {"sites": {"La1": {"Vzz_1e21_V_per_m2": 3.92, "asymmetry": 0.23, "isotope": "139La", "quadrupole_coupling_size_MHz": 19.5, "highest_NQR_line_MHz": 4.16}, "La2": {"Vzz_1e21_V_per_m2": 5.83, "asymmetry": 0.27, "isotope": "139La", "quadrupole_coupling_size_MHz": 29.0, "highest_NQR_line_MHz": 6.18}, "Ir": {"Vzz_1e21_V_per_m2": -1.96, "asymmetry": 0.28, "Vzz_axis": "along a", "isotope": "191Ir", "quadrupole_coupling_size_MHz": 38.6, "highest_NQR_line_MHz": 19.6}, "Pd": {"Vzz_1e21_V_per_m2": 18.2, "asymmetry": 0.16, "isotope": "105Pd", "quadrupole_coupling_size_MHz": 291, "highest_NQR_line_MHz": 86.8}, "Ge1": {"Vzz_1e21_V_per_m2": 6.41, "asymmetry": 0.68, "isotope": "73Ge", "quadrupole_coupling_size_MHz": 30.4, "highest_NQR_line_MHz": 4.87}, "Ge2": {"Vzz_1e21_V_per_m2": -3.15, "asymmetry": 0.72, "isotope": "73Ge", "quadrupole_coupling_size_MHz": 14.9, "highest_NQR_line_MHz": 2.38}}}, "structure": {"cell": {"a": 4.172, "b": 4.32, "c": 25.471}, "sites": [["La", "2a", 0, 0, 0], ["La", "4j", 0.5, 0, 0.3521], ["Ir", "4i", 0, 0, 0.25], ["Pd", "4j", 0.5, 0, 0.0995], ["Ge", "4i", 0, 0, 0.4507], ["Ge", "4j", 0.5, 0, 0.1982]], "relaxed_in": "r²SCAN", "starting_structure": "a calculated one from the Open Quantum Materials Database"}, "ground_state": {"method": "r²SCAN", "program": "our DFT code", "energy_above_hull_meV_per_atom": 0, "magnetic_order": "none"}, "notes_on_the_results": {"notes": ["At Ir, a coarser mesh of k-points changes the gradient by 7%.", "By Löwdin's projections in our DFT code, Ir's d orbitals hold 8.06 electrons, and dxy + dx²−y² − (dxz + dyz)/2 − dz² is +0.09, with z along the axis of Vzz. These counts move charge from anions to cations, so they compare only between sites with like neighbours, and to about 0.03 electron. A positive imbalance makes Vzz more positive, but uneven p orbitals, which aren't counted, often outweigh it.", "The gradient at Pd is what is left of large parts that cancel. In our repeats of gradients over 0.3 × 10²¹ V/m² that passed our other checks, our DFT code's and VASP's sizes differed by over a quarter at 3 of 36 sites of Pd.", "The gradient at Ir is less sure than the known error says.", "At La1, La2, Pd, Ge1 and Ge2, a coarser mesh of k-points may change the gradient by up to a quarter, or by 0.04 × 10²¹ V/m² where it is small."]}, "run_times": {"this_property": ["Our DFT code, r²SCAN single point with electric field gradients (11 atoms, 880 k-points): 3.2 min on 4 vCPUs (Intel Xeon).", "Our DFT code, r²SCAN single point with electric field gradients on a coarser k-mesh as a check (11 atoms, 400 k-points): 61 s on 4 vCPUs (Intel Xeon).", "Our DFT code, r²SCAN single point (11 atoms, 400 k-points): 58 s on 4 vCPUs (AMD EPYC).", "Together these used 21 vCPU-minutes."]}}